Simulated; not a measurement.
{"formula": "BaSrHfSnO6", "space_group": "F-43m", "property": "piezoelectric response", "method": {"name": "r²SCAN, from the Berry phases and stresses of strained cells, the Born charges and the vibrations at Γ, at 0 K", "program": "dft", "known_error": "In our tests of r²SCAN on three crystals like wurtzite, d₃₃ was 2 to 20% from the measured one, and a soft crystal's coefficients, or those whose electrons' and atoms' parts largely cancel, can be much further off."}, "notes": ["The values leave out spin–orbit coupling.", "The remaining notes are on the crystal's structure and ground state.", "The gap in r²SCAN is typically 20 to 30% too narrow, by our tests."], "caution": "Some of these results are doubtful; see the notes after them.", "values": {"largest_longitudinal_e_C_per_m2": null, "largest_longitudinal_d_pC_per_N": null, "largest_shear_d_pC_per_N": null, "size_of_hydrostatic_d_pC_per_N": null, "largest_longitudinal_g_mV_m_per_N": null, "largest_thickness_coupling_k2_percent": null, "largest_shear_thickness_coupling_k2_percent": null, "largest_clamped_film_e31f_C_per_m2": null, "largest_harvesting_figure_GPa": null, "e_C_per_m2": null, "d_pC_per_N": null}, "structure": {"cell": {"a": 8.242}, "sites": [["Ba", "4a", 0, 0, 0], ["Sr", "4b", 0.5, 0.5, 0.5], ["Hf", "4c", 0.25, 0.25, 0.25], ["Sn", "4d", 0.75, 0.75, 0.75], ["O", "24g", -0.0008, 0.25, 0.25]], "relaxed_in": "r²SCAN", "starting_structure": "a calculated one from the Materials Project"}, "ground_state": {"method": "r²SCAN", "program": "dft", "energy_above_hull_meV_per_atom": 19, "magnetic_order": "none"}, "notes_on_the_results": {"notes": ["No reliable coefficients were found. A vibration at Γ is imaginary, at 106i cm⁻¹, so in r²SCAN the crystal would distort, unless zero-point motion or heat holds it. The response to a strain is given only at a minimum. That vibration's kinetic energy is 100% O. Moving the atoms along the vibration at 106i cm⁻¹ would lower the space group to I-4, R3 or Cm, or further, depending on how its components are combined."]}, "run_times": {"this_property": ["r²SCAN DFPT Γ-point phonons, permittivity and Born charges with their ground state (10 atoms, 4×4×4 k-mesh, further k-points of its own for the field's response): 55 s on 4 vCPUs (Intel Xeon)."]}}